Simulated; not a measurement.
{"material": "amorphous Ti₅₆Ta₁₈Si₁₄Zr₁₂", "nominal_atomic_percent": {"Si": 14.0, "Ta": 18.0, "Ti": 56.0, "Zr": 12.0}, "how_its_cells_were_made": "The learned potential PET-MAD-S 1.6 cooled 6 melts of about 100 atoms (starting temperature 2300 to 2700 K) at 26 to 30 K/ps, with its pressure corrected to DFT's, to 45% of their starting temperature, and then to 300 K in a few ps. VASP, in r²SCAN at one k-point, without spin, then relaxed each glass's atoms and volume at 0 K. So fast a quench leaves more disorder than a real glass has, and the composition may really crystallise or unmix.", "cells": 6, "density": {"method": "The volume that VASP's r²SCAN gave after the learned potential's quench.", "known_error": "Against 31 measured amorphous metals it was 3% high on average, and its root-mean-square error in a change was 9%.", "g_per_cm3": 7.01}, "resistivity": {"method": "Calculated by the Kubo–Greenwood formula, in r²SCAN without spin, by our plane-wave PAW DFT code, at 500 eV on a shifted 3×3×3 mesh. The formula's delta function is broadened to a half-width of 0.1 eV at 1/e of its height. The cells' conductivities are averaged over the axes and then over the cells. The structure is VASP's relaxed one, with no thermal motion, so the temperature enters only by the Fermi function. Spin–orbit coupling, localisation beyond the cell, and a real sample's impurities, voids and surfaces are left out.", "known_error": "It narrowly missed our bar on 93 measured amorphous metals with under 40% of Mn, Fe and Co. It was about 10% low on average, and the root-mean-square error of the logarithm was 26% (32% among films), against 53% for one constant. By a split made afterwards, the 71 that are based on transition metals give 21% against 28%, with 83% of clearly different pairs in the right order, where our bar is 85%. All ten that measure over 300 µΩ cm came out at 0.4 to 0.7 of that. Only one of the 93 held nitrogen, and none was a boride or phosphide of an early transition metal.", "numerical_tests": "In tests on other cells, a 4×4×4 mesh moved seven resistivities by −2 to +7%. In PBEsol, 200 atoms moved three glasses' by about 1%, and raised a better conductor's by 19%. Our own sum on VASP's matrix elements agreed within 3% in three cells, in r²SCAN and PBEsol.", "cautions": ["Some of these results are doubtful; see the notes after them."], "at_300_k_microohm_cm": 177.0, "its_standard_error_over_the_cells": 3.0, "by_cell_microohm_cm": {"1": 172.0, "2": 169.0, "3": 189.0, "4": 176.0, "5": 176.0, "6": 180.0}, "at_other_broadenings_microohm_cm": {"0.05 eV": 179.0, "0.2 eV": 173.0, "0.4 eV": 167.0}, "notes_on_the_results": {"cautions": ["In cells 4 and 6, Bragg reflections are stronger than in most of our glasses, and such partial order can lower the resistivity.", "In cells 4 and 6, the program found no broadening at which the conductivity is level at 300 K.", "Among the checked alloys that were calculated at 100 to 200 µΩ cm, one constant did as well as this method (22%), so a small difference from another such alloy may not be real."]}}, "thermal_conductivity": {"method": "The electrons' part is from the same Kubo–Greenwood sums, in r²SCAN without spin, by our plane-wave PAW DFT code. The vibrations' part is by the harmonic theory of Allen and Feldman, in r²SCAN without spin, by our plane-wave PAW DFT code. That relaxed the atoms of cells 1 and 2 again, and found the force constants by perturbation theory, at 500 eV and Γ with the levels smeared by 0.2 eV. They were interpolated to 4×4×4 wavevectors, and the theory's delta function was given a standard deviation of 0.59 to 0.6 meV. The structure is frozen at every temperature. Anharmonicity and the long free paths of sound waves are left out.", "known_error": "It failed our check on 17 totals from laboratories, with a root-mean-square error of the logarithm of 44%, against 42% for a guess from one resistivity for all. Without one paper's three Fe–Sn films, whose values are indirect, those are 27 and 39%. By a split made afterwards, the seven non-magnetic ones, all bulk glasses of Zr or Pd, give 9 and 15%, but are too few to judge by. The electrons' part has the resistivity's error. In five non-magnetic glasses the vibrations' part was 0.4 to 0.8 of what the measured total leaves after the Wiedemann–Franz law. Only room temperature was compared.", "cautions": ["Some of these results are doubtful; see the notes after them."], "total_at_300_k_w_per_m_k": 4.71, "electrons_part_at_300_k_w_per_m_k": 4.16, "their_lorenz_number_v2_per_k2": 2.45e-08, "vibrations_part_at_300_k_w_per_m_k": 0.55, "total_by_temperature_w_per_m_k": {"100 K": 1.8, "150 K": 2.57, "200 K": 3.29, "250 K": 4.0, "300 K": 4.71, "400 K": 6.13, "500 K": 7.57, "600 K": 9.04}, "notes_on_the_results": {"cautions": ["In cell 1, some interpolated modes away from Γ are imaginary, and are left out."]}}, "thermopower": {"method": "The same Kubo–Greenwood sums, in r²SCAN without spin, by our plane-wave PAW DFT code.", "known_error": "It isn't converged in the mesh or the broadening, and halving or doubling that flipped its sign in about a third of 270 alloys. In three papers' nine glasses, eight of them based on Ca or Ga, its sign was right, and its root-mean-square error was 4 µV/K, against 6 for guessing zero. It didn't follow their changes with composition.", "at_300_k_microvolt_per_k": 2.4, "its_standard_error_over_the_cells": 0.6, "at_other_broadenings_microvolt_per_k": {"0.05 eV": 1.4, "0.2 eV": 2.3}}, "density_of_states": {"method": "Our sums over the same levels, in r²SCAN without spin, by our plane-wave PAW DFT code, each broadened by exp(−x²/s²) with s = 0.15 eV, and counting both spins.", "known_error": "It wasn't checked against measurements. A measured Sommerfeld coefficient is larger than the bare one, by the electrons' coupling to vibrations and spins.", "at_the_fermi_level_per_ev_and_atom": 1.0, "bare_sommerfeld_coefficient_mj_per_k2_and_mole_of_atoms": 2.4, "by_depth_below_the_fermi_level_per_ev_and_atom": {"0.5 eV": 1.25, "1 eV": 1.25, "1.5 eV": 1.09, "2 eV": 0.86, "2.5 eV": 0.71, "3 eV": 0.57, "3.5 eV": 0.44, "4 eV": 0.38, "4.5 eV": 0.3, "5 eV": 0.23, "5.5 eV": 0.11, "6 eV": 0.05, "6.5 eV": 0.0, "7 eV": 0.0, "7.5 eV": 0.02, "8 eV": 0.12}}, "thermodynamics": {"method": "Our harmonic sums over the modes of cells 1 and 2, in r²SCAN without spin, by our plane-wave PAW DFT code, at constant volume and with no part for electrons or spins.", "known_error": "They weren't checked against measurements. They leave out anharmonicity, expansion, the glass transition and the configurational entropy.", "heat_capacity_j_per_g_k": {"100 K": 0.195, "150 K": 0.254, "200 K": 0.284, "250 K": 0.301, "300 K": 0.311, "400 K": 0.321, "500 K": 0.326, "600 K": 0.329}, "vibrational_entropy_at_300_k_j_per_k_and_mole_of_atoms": 31.9, "zero_point_energy_mev_per_atom": 34.8}, "run_times": ["r²SCAN ground state and Kubo–Greenwood sums in our DFT code, 6 runs (100 atoms): 265 to 373 s each on 16 vCPUs (AMD EPYC).", "r²SCAN relaxation, perturbation theory and Allen–Feldman sums in our DFT code, 2 runs (100 atoms): 768 to 826 s each on 16 vCPUs (AMD EPYC)."]}